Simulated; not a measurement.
{"formula": "Ru2Al3", "space_group": "I4/mmm", "property": "vacancy", "of": {"defect": "Ru vacancy", "charge": 0}, "method": {"name": "r²SCAN supercell, relaxed in a fixed cell", "program": "dft", "known_error": "In 25 pure metals the vacancy's energy was 0.3 eV from the measured one on average and up to 1.1 eV off; no alloy or metallic compound was checked, and of magnetic compounds only two oxides, whose O vacancies were 0.3 and 0.9 eV too high."}, "notes": ["It is in a supercell of 60 atoms that repeats every 9.7 Å.", "In the compound the chemical potential of Ru is at most its element's, and wherever it is lower, the vacancy costs less by as much."], "structure": {"cell": {"a": 3.077, "c": 14.282}, "sites": [["Ru", "4e", 0, 0, 0.3942], ["Al", "2a", 0, 0, 0], ["Al", "4e", 0, 0, 0.1939]], "relaxed_in": "r²SCAN", "starting_structure": "a calculated one from the Materials Project"}, "values": {"formation_energy_with_its_atom_put_in_its_element_eV": 2.62, "the_same_with_no_atom_moved_eV": 2.82, "element_as": "hcp Ru (space group P6_3/mmc)", "change_of_net_moment_muB": 0.0}, "ground_state": {"method": "r²SCAN", "program": "dft", "energy_above_hull_meV_per_atom": 0, "magnetic_order": "none"}, "notes_on_the_results": {"notes": ["Relaxing moves the nearest atoms: 9 Al by between 0.12 Å inwards and 0.15 Å outwards.", "A learned potential (PET-OMat) gave DFT its first guess, and found no other low minimum by pushing the atoms around this vacancy."]}, "run_times": {"this_property": ["The learned potential PET-OMat, relaxations of a supercell with a vacancy (59 atoms, 1 defect position): 25 s on 16 vCPUs (Intel Xeon).", "r²SCAN relaxation in a fixed cell, 2 runs (24 k-points, 4 steps): 78 s (59 atoms) and 97 s (60 atoms) on 16 vCPUs (AMD EPYC).", "r²SCAN single point, 5 runs: from 9 s (5 atoms, 2,100 k-points) to 2.8 min (59 atoms, 175 k-points) on 16 vCPUs (AMD EPYC), summing to 6.7 min.", "r²SCAN single point (5 atoms, 288 k-points): 4 s on 4 vCPUs (Intel Xeon).", "Together these used 2.7 vCPU-hours.", "Its runs, timed or not, include those on the perfect crystal, but not any shared ones behind its element's energy."]}}